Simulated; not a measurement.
{"series": "Ions by the loss of H from MHF4, in the gas", "what_changes": "the central atom, M", "about": "These values are gathered from the members' own records, and the series may have further members that aren't given here. A pair of members is compared in the methods that have both. The methods disagree on it if two put it in opposite orders, each by more than any stated margin, and it's otherwise too close to tell if one is within that margin. Signs are counted likewise. A percentage is null where the mean size is within the margin. Agreement between methods doesn't show that they're right.", "quantities": [{"quantity": "the threshold at 0 K of dissociative attachment, with the electron on what is lost, in eV", "methods_and_checks": ["A threshold is the least energy that an electron has to bring for the parts at rest, with no barrier or resonance calculated, and a negative one means that the step gives out energy. Single points in PySCF, in a triple-zeta basis with diffuse functions (quadruple zeta for CCSD(T)), on ωB97X-D3(BJ) structures, with a shared spin–orbit shift and, unless the value is vertical, zero-point energy. A member may never have been made. Each ion has the lowest form that any start reached. Other isomers weren't searched for, and may lie lower. Thresholds of attachment aren't checked against measurements."], "members": [{"member": "e⁻ + TaHF4 → TaF4 + H⁻", "ωB97M-V": 2.14, "PBE0-D3(BJ)": 2.23, "r²SCAN-D4": 2.21, "B2GP-PLYP-D3(BJ)": 2.36, "CCSD(T)": 2.21}, {"member": "e⁻ + MoHF4 → MoF4 + H⁻", "ωB97M-V": 0.97, "PBE0-D3(BJ)": 1.08, "r²SCAN-D4": 1.25, "B2GP-PLYP-D3(BJ)": 1.19, "CCSD(T)": 1.09}, {"member": "e⁻ + WHF4 → WF4 + H⁻", "ωB97M-V": 1.52, "PBE0-D3(BJ)": 1.78, "r²SCAN-D4": 1.75, "B2GP-PLYP-D3(BJ)": 1.75, "CCSD(T)": 1.54}], "agreement": {"margin": 0.05, "all methods": {"on_each_member's_sign": {"agree": 3, "disagree": 0}, "on_each_pair's_order": {"agree": 3, "disagree": 0}}, "PBE0-D3(BJ) against ωB97M-V": {"on_each_member's_sign": {"agree": 3, "disagree": 0}, "on_each_pair's_order": {"agree": 3, "disagree": 0}, "mean_difference": 0.153, "mean_absolute_difference_as_percent_of_the_mean_size": 9.9, "mean_absolute_difference_in_changes_between_members_as_percent_of_their_mean_size": 14.5}, "r²SCAN-D4 against ωB97M-V": {"on_each_member's_sign": {"agree": 3, "disagree": 0}, "on_each_pair's_order": {"agree": 3, "disagree": 0}, "mean_difference": 0.193, "mean_absolute_difference_as_percent_of_the_mean_size": 12.5, "mean_absolute_difference_in_changes_between_members_as_percent_of_their_mean_size": 17.9}, "B2GP-PLYP-D3(BJ) against ωB97M-V": {"on_each_member's_sign": {"agree": 3, "disagree": 0}, "on_each_pair's_order": {"agree": 3, "disagree": 0}, "mean_difference": 0.223, "mean_absolute_difference_as_percent_of_the_mean_size": 14.5, "mean_absolute_difference_in_changes_between_members_as_percent_of_their_mean_size": 0.9}, "CCSD(T) against ωB97M-V": {"on_each_member's_sign": {"agree": 3, "disagree": 0}, "on_each_pair's_order": {"agree": 3, "disagree": 0}, "mean_difference": 0.07, "mean_absolute_difference_as_percent_of_the_mean_size": 4.5, "mean_absolute_difference_in_changes_between_members_as_percent_of_their_mean_size": 8.5}}}, {"quantity": "the threshold at 0 K of dissociative ionisation, in eV", "methods_and_checks": ["A threshold is the least energy that an electron has to bring for the parts at rest, with no barrier or resonance calculated, and a negative one means that the step gives out energy. Single points in PySCF, in a triple-zeta basis with diffuse functions (quadruple zeta for CCSD(T)), on ωB97X-D3(BJ) structures, with a shared spin–orbit shift and, unless the value is vertical, zero-point energy. A member may never have been made. Each ion has the lowest form that any start reached. Other isomers weren't searched for, and may lie lower. The check that follows covers only the members that are marked as within it. On 16 measured thresholds of dissociative ionisation (of halomethanes, three hydrides and three carbonyls), ωB97M-V is off by a mean of 0.25 eV (2.1%), which passes the limit of 3% that was set beforehand, as do its trends."], "members": [{"member": "e⁻ + MoHF4 → MoF4⁺ + H + 2 e⁻", "ωB97M-V": 11.3, "PBE0-D3(BJ)": 11.15, "r²SCAN-D4": 11.13, "B2GP-PLYP-D3(BJ)": 11.16, "CCSD(T)": 11.34}, {"member": "e⁻ + WHF4 → WF4⁺ + H + 2 e⁻", "ωB97M-V": 11.34, "PBE0-D3(BJ)": 11.17, "r²SCAN-D4": 11.12, "B2GP-PLYP-D3(BJ)": 11.22, "CCSD(T)": 11.36}], "agreement": {"margin": 0.05, "all methods": {"on_each_member's_sign": {"agree": 2, "disagree": 0}, "on_each_pair's_order": {"agree": 0, "disagree": 0, "too_close_to_tell": 1}}, "PBE0-D3(BJ) against ωB97M-V": {"on_each_member's_sign": {"agree": 2, "disagree": 0}, "on_each_pair's_order": {"agree": 0, "disagree": 0, "too_close_to_tell": 1}, "mean_difference": -0.16, "mean_absolute_difference_as_percent_of_the_mean_size": 1.4, "mean_absolute_difference_in_changes_between_members_as_percent_of_their_mean_size": null}, "r²SCAN-D4 against ωB97M-V": {"on_each_member's_sign": {"agree": 2, "disagree": 0}, "on_each_pair's_order": {"agree": 0, "disagree": 0, "too_close_to_tell": 1}, "mean_difference": -0.195, "mean_absolute_difference_as_percent_of_the_mean_size": 1.7, "mean_absolute_difference_in_changes_between_members_as_percent_of_their_mean_size": null}, "B2GP-PLYP-D3(BJ) against ωB97M-V": {"on_each_member's_sign": {"agree": 2, "disagree": 0}, "on_each_pair's_order": {"agree": 0, "disagree": 0, "too_close_to_tell": 1}, "mean_difference": -0.13, "mean_absolute_difference_as_percent_of_the_mean_size": 1.1, "mean_absolute_difference_in_changes_between_members_as_percent_of_their_mean_size": null}, "CCSD(T) against ωB97M-V": {"on_each_member's_sign": {"agree": 2, "disagree": 0}, "on_each_pair's_order": {"agree": 0, "disagree": 0, "too_close_to_tell": 1}, "mean_difference": 0.03, "mean_absolute_difference_as_percent_of_the_mean_size": 0.3, "mean_absolute_difference_in_changes_between_members_as_percent_of_their_mean_size": null}}}, {"quantity": "the threshold at 0 K of dissociative attachment, with the electron on what remains, in eV", "methods_and_checks": ["A threshold is the least energy that an electron has to bring for the parts at rest, with no barrier or resonance calculated, and a negative one means that the step gives out energy. Single points in PySCF, in a triple-zeta basis with diffuse functions (quadruple zeta for CCSD(T)), on ωB97X-D3(BJ) structures, with a shared spin–orbit shift and, unless the value is vertical, zero-point energy. A member may never have been made. Each ion has the lowest form that any start reached. Other isomers weren't searched for, and may lie lower. Thresholds of attachment aren't checked against measurements."], "members": [{"member": "e⁻ + MoHF4 → MoF4⁻ + H", "ωB97M-V": -0.71, "PBE0-D3(BJ)": -0.66, "r²SCAN-D4": -0.29, "B2GP-PLYP-D3(BJ)": -0.7, "CCSD(T)": -0.73}, {"member": "e⁻ + WHF4 → WF4⁻ + H", "ωB97M-V": 0.24, "PBE0-D3(BJ)": 0.38, "r²SCAN-D4": 0.51, "B2GP-PLYP-D3(BJ)": 0.26, "CCSD(T)": 0.21}], "agreement": {"margin": 0.05, "all methods": {"on_each_member's_sign": {"agree": 2, "disagree": 0}, "on_each_pair's_order": {"agree": 1, "disagree": 0}}, "PBE0-D3(BJ) against ωB97M-V": {"on_each_member's_sign": {"agree": 2, "disagree": 0}, "on_each_pair's_order": {"agree": 1, "disagree": 0}, "mean_difference": 0.095, "mean_absolute_difference_as_percent_of_the_mean_size": 20.0, "mean_absolute_difference_in_changes_between_members_as_percent_of_their_mean_size": 9.5}, "r²SCAN-D4 against ωB97M-V": {"on_each_member's_sign": {"agree": 2, "disagree": 0}, "on_each_pair's_order": {"agree": 1, "disagree": 0}, "mean_difference": 0.345, "mean_absolute_difference_as_percent_of_the_mean_size": 72.6, "mean_absolute_difference_in_changes_between_members_as_percent_of_their_mean_size": 15.8}, "B2GP-PLYP-D3(BJ) against ωB97M-V": {"on_each_member's_sign": {"agree": 2, "disagree": 0}, "on_each_pair's_order": {"agree": 1, "disagree": 0}, "mean_difference": 0.015, "mean_absolute_difference_as_percent_of_the_mean_size": 3.2, "mean_absolute_difference_in_changes_between_members_as_percent_of_their_mean_size": 1.1}, "CCSD(T) against ωB97M-V": {"on_each_member's_sign": {"agree": 2, "disagree": 0}, "on_each_pair's_order": {"agree": 1, "disagree": 0}, "mean_difference": -0.025, "mean_absolute_difference_as_percent_of_the_mean_size": 5.3, "mean_absolute_difference_in_changes_between_members_as_percent_of_their_mean_size": 1.1}}}]}